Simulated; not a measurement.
{"material": "amorphous Si₇₃Al₂₇ oxynitride with 43% N", "nominal_atomic_percent": {"Al": 10.65, "N": 26.04, "O": 34.51, "Si": 28.8}, "how_its_cells_were_made": "The learned potential PET-MAD-S 1.6 cooled 6 melts of about 104 atoms (starting temperature 3900 to 4300 K) at 85 to 94 K/ps, with its pressure corrected to DFT's, to 45% of their starting temperature, and then to 300 K in a few ps. VASP, in r²SCAN+rVV10 without spin, then relaxed each glass's atoms and volume at 0 K. Springs kept the hot anions from pairing. So fast a quench leaves more disorder than a real glass has, and the composition may really crystallise or unmix.", "cell": "Number 2 of 6. One cell's values scatter about the glass's.", "atoms_in_the_cell": {"Al": 11, "N": 27, "O": 36, "Si": 30}, "structure": {"method": "A learned potential's quench, last relaxed in r²SCAN+rVV10 by our DFT code.", "cubic_cell_side_angstrom": 10.625, "positions_angstrom": {"Al": [[5.06, 4.2, 0.79], [8.02, 2.34, 6.88], [5.84, 3.26, 5.29], [9.56, 3.39, 9.14], [1.29, 5.88, 1.2], [1.7, 5.92, 5.56], [4.54, 6.11, 6.48], [4.99, 1.58, 2.74], [2.06, 1.39, 2.71], [6.95, 0.05, 0.2], [8.44, 2.24, 1.05]], "N": [[8.32, 2.04, 2.86], [6.02, 1.26, 4.35], [1.57, 7.95, 8.75], [0.63, 2.75, 9.19], [8.65, 6.42, 1.31], [8.06, 9.94, 4.09], [7.32, 8.87, 0.52], [1.33, 1.6, 6.75], [5.38, 6.9, 0.13], [4.99, 4.36, 6.47], [6.35, 9.98, 6.43], [6.64, 7.94, 8.33], [2.15, 9.43, 6.05], [0.05, 5.36, 8.69], [2.78, 4.26, 8.18], [3.25, 9.33, 0.18], [9.19, 0.66, 0.28], [9.02, 7.33, 4.0], [0.62, 4.55, 6.11], [4.73, 8.23, 2.17], [8.82, 8.7, 6.59], [5.24, 0.4, 9.87], [5.11, 3.55, 9.58], [9.26, 7.85, 9.43], [9.62, 8.99, 1.77], [3.62, 0.48, 2.4], [4.03, 9.06, 8.05]], "O": [[4.07, 5.26, 1.77], [2.57, 7.12, 0.95], [8.99, 6.15, 6.56], [2.83, 5.38, 4.3], [8.92, 3.81, 0.17], [8.98, 3.81, 7.47], [10.61, 9.41, 4.24], [6.7, 4.5, 1.31], [0.79, 9.64, 0.11], [6.22, 2.05, 6.79], [10.29, 2.61, 4.69], [6.47, 0.36, 2.01], [8.04, 10.11, 8.82], [8.61, 0.85, 6.22], [7.03, 1.88, 0.04], [0.58, 0.77, 2.07], [4.69, 3.33, 3.79], [0.51, 7.22, 5.67], [2.61, 0.63, 8.9], [0.49, 7.13, 0.17], [2.36, 3.12, 2.58], [2.42, 2.95, 5.02], [0.0, 0.22, 8.56], [1.67, 4.63, 0.13], [0.41, 5.95, 2.65], [1.89, 0.51, 4.38], [2.3, 8.88, 3.05], [5.3, 7.57, 6.03], [8.96, 4.61, 3.35], [4.91, 5.94, 8.36], [2.87, 6.84, 6.61], [7.73, 3.31, 5.23], [7.4, 5.64, 9.61], [4.0, 0.86, 6.15], [4.89, 2.49, 1.19], [8.57, 1.94, 8.65]], "Si": [[0.13, 7.02, 9.18], [1.53, 4.22, 9.2], [9.28, 8.94, 3.43], [9.43, 6.08, 2.88], [2.43, 0.54, 5.97], [10.42, 10.39, 1.12], [9.52, 7.4, 5.67], [5.6, 0.77, 5.94], [8.23, 8.55, 8.25], [3.1, 3.84, 3.83], [8.85, 7.99, 0.55], [8.88, 3.14, 4.04], [3.81, 10.21, 9.42], [10.01, 5.02, 7.1], [5.53, 8.68, 7.19], [8.02, 10.04, 5.84], [0.95, 2.94, 5.7], [7.89, 5.13, 0.47], [6.12, 6.59, 9.22], [3.48, 9.52, 1.98], [4.41, 4.21, 8.14], [1.82, 8.41, 10.46], [5.98, 8.17, 1.05], [9.2, 0.56, 9.19], [5.42, 2.04, 10.26], [1.57, 9.47, 4.39], [4.12, 6.79, 1.32], [1.2, 1.35, 8.43], [2.58, 8.33, 7.35], [7.34, 0.7, 3.37]]}}, "density": {"method": "The volume that VASP's r²SCAN+rVV10 gave after the learned potential's quench.", "known_error": "It was 4% from the measured density (root mean square) in 45 oxide glasses and dense films.", "g_per_cm3": 2.9}, "thermal_conductivity": {"method": "Calculated by the harmonic theory of Allen and Feldman, in r²SCAN+rVV10 without spin, by our plane-wave PAW DFT code. That relaxed the cell's atoms again at its volume, to 0.003 eV/Å, and found its force constants by perturbation theory, at 500 eV and Γ. They were interpolated to 4×4×4 wavevectors, with the long-ranged forces of the Born charges. A mode's diffusivity sums its couplings to the others by the heat flux, and we gave that sum's delta function a Gaussian's standard deviation of 1.6 meV, which is four spacings of the lower half of the modes. The modes have Bose–Einstein statistics, and the structure is frozen at every temperature. Anharmonicity, the long free paths of sound waves, any electrons' heat and a film's interfaces are left out.", "known_error": "It usually reads low, and it failed its check on films. For about 55 bulk oxide glasses at room temperature, it gave a median 0.8 of the measured value, and 0.65 to 1.1 for eight in ten. About a quarter of those were measured as diffusivities, which we multiplied by our own heat capacities. For 19 oxide and nitride films the median was 0.8 too, but that range was 0.5 to 1.6, and it predicted the changes between one laboratory's films no better than assuming none. In–Zn and In–Ga–Zn oxides read 0.45 to 0.75, and no oxide of Hf or Zr could be checked. Other temperatures are nearly unchecked, and the cold values can be much lower still, as Si₃N₄'s was at 100 K.", "cautions": ["Some of these results are doubtful; see the notes after them."], "at_300_k_w_per_m_k": 1.23, "along_x_y_and_z_at_300_k_w_per_m_k": [1.22, 1.35, 1.11], "by_temperature_w_per_m_k": {"100 K": 0.478, "150 K": 0.751, "200 K": 0.959, "250 K": 1.11, "300 K": 1.23, "400 K": 1.39, "500 K": 1.49, "600 K": 1.55}, "notes_on_the_results": {"cautions": ["In this cell, halving or doubling the Gaussian changes the value at 100 K by 12%."]}}, "dielectric_response": {"method": "Perturbation theory in r²SCAN+rVV10 by our DFT code, on a shifted 2×2×2 mesh, with the ions' part from the harmonic modes at Γ. One soft mode can dominate that part in a cell.", "known_error": "These weren't themselves checked against measurements. In 356 oxide cells both constants were a median 2% above those of a method in VASP, whose static constant erred by about 25% against measured oxides. That one was 1.6 to 1.8 times too high for five of nine films with much La or Zr, and only 0.4 to 0.6 of the four highest measured constants, those of Nb₂O₅, SrTa₂O₆, LaLuO₃ and a bismuth borate.", "electronic_dielectric_constant": 3.18, "static_dielectric_constant": 7.22, "mean_born_charges_e": {"Al": 2.86, "N": -2.22, "O": -1.9, "Si": 3.23}}, "run_times": ["r²SCAN+rVV10 relaxation, perturbation theory with a field and Allen–Feldman sums in our DFT code (104 atoms): 434 s on 16 vCPUs (AMD EPYC)."]}